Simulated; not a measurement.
{"formula": "Pd4AuSb", "space_group": "C2/m", "property": "Mössbauer parameters", "of": {"nucleus": "197Au"}, "method": {"name": "r²SCAN", "program": "dft", "known_error": "Those of linear gold(I) were 11 to 38% too small, and those of square-planar gold(III) up to 1.9 mm/s off, most of all where the measured one is near zero."}, "notes": ["Spin–orbit coupling is left out, which can move the gradients at and beside Au and Sb. In our tests it moved some heavy elements' by next to nothing, and Bi's in Bi₂Se₃ by over half."], "values": {"sites": {"Au": {"isomer_shift_mm_per_s": null, "quadrupole_splitting_mm_per_s": 1.74, "Vzz_1e21_V_per_m2": 15.9, "asymmetry": 0.44, "Vzz_axis": "along c (towards a neighbouring Sb)"}}}, "structure": {"cell": {"a": 8.884, "b": 3.981, "c": 5.82, "beta": 109.09}, "sites": [["Pd", "4i", 0.335, 0, 0.1699], ["Pd", "4i", 0.3335, 0, 0.6661], ["Au", "2a", 0, 0, 0], ["Sb", "2c", 0, 0, 0.5]], "relaxed_in": "r²SCAN", "starting_structure": "a calculated one from the Alexandria database"}, "ground_state": {"method": "r²SCAN", "program": "dft", "energy_above_hull_meV_per_atom": 55, "magnetic_order": "none"}, "notes_on_the_results": {"notes": ["The parameters are for atoms at rest. Velocities are for the γ ray of 77.3 keV. The splitting has the sign of eQVzz, for the ground level's tabulated quadrupole moment Q of +547 mb (Stone, IAEA, INDC(NDS)-0833, 2021).", "At Au the isomer shift comes out as +0.85 mm/s.", "By Löwdin's projections in the DFT code, Au's d orbitals hold 9.70 electrons, and dxy + dx²−y² − (dxz + dyz)/2 − dz² is +0.04, with z along the axis of Vzz. These counts move charge from anions to cations, so they compare only between sites with like neighbours, and to about 0.03 electron. A positive imbalance makes Vzz more positive, but uneven p orbitals, which aren't counted, often outweigh it.", "The isomer shift is against a source in Pt, from the density at the nucleus by a straight line that is fitted to the measured shifts of 12 sites. It misses those by nearly a fifth of their range, so the shift isn't given as a value."]}, "run_times": {"this_property": ["r²SCAN single point with electric field gradients (6 atoms, 4,500 k-points): 76 s on 16 vCPUs (Intel Xeon).", "r²SCAN single point with electric field gradients on a coarser k-mesh as a check (6 atoms, 1,920 k-points): 75 s on 4 vCPUs (Intel Xeon).", "r²SCAN single point (6 atoms, 972 k-points): 74 s on 4 vCPUs (Intel Xeon).", "Together these used 30 vCPU-minutes."]}}